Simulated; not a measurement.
{"material": "amorphous Ti₈₈Nb₁₂ oxide", "family": "amorphous high-κ oxides", "design": {"base": "Ti", "second": "Nb", "second_percent": 12, "third": null, "third_percent": 0, "fourth": null, "fourth_percent": 0, "nitrogen": 0}, "nominal_atomic_percent": {"Nb": 3.92, "O": 67.32, "Ti": 28.76}, "method": "One cell of this glass, which learned potentials quenched from the melt and DFT then relaxed. One cell's values scatter about the glass's. Springs kept the hot anions from pairing. So fast a quench leaves more disorder than a real glass has, and the composition may really crystallise or unmix. VASP then calculated the cells in r²SCAN+rVV10 at one k-point, without spin. A cell counts as relaxed if no force is over 0.15 eV/Å. A learned potential proposes how the ions follow a strain or a field, and directions in which it slides are pinned. That can leave one cell's modulus a fifth too high. The moduli are Voigt's averages, an upper bound. Neighbours are counted within 1.32 times the cation's usual distance to its three nearest anions, and their means are over the cations. The mean bond length averages each kind of bond's median. The formation energy is from the elements' crystals and molecules, whose runs had their own cutoff and k-meshes, with no correction. The electrons' responses are plain r²SCAN's. The spectrum is of independent electrons on a finer mesh, with the empty bands raised by HSE06's shift. Tauc's line is fitted where α is 30,000 to 200,000 per cm, and no gap is given where it ends well below the cells' lowest transitions. The index is at 633 nm, from ε∞ in a finite field, with that spectrum's dispersion.", "check_against_measurements": {"summary": "Against measurements on dense films and bulk glasses of oxides and oxynitrides, this method's mean error, and its root-mean-square error in a change, were: density 1% low and 5% (45 cases); Young's modulus 18% low and 21% (29 cases); index 1% high and 3% (34 cases); dielectric constant κ 3% low and 37% (76 cases); Tauc gap 13% low and 23% (31 cases, and 1 with no value). Over amorphous materials of all sorts, they were 1% high and 2% for 50 bond lengths, and 1% high and 13% for 53 coordination numbers. No formation energy or thermal conductivity was compared.", "properties": {"density": {"bar": "met", "least_change_taken_as_resolved": "12%"}, "Young's modulus": {"bar": "missed, with an error in a change of 21% (23% among films), against a bar of 11% and 64% for predicting no change", "least_change_taken_as_resolved": "26%"}, "refractive index": {"bar": "missed, with an error in a change of 4.1% among films, against a bar of 3.5% and 19% for predicting no change", "least_change_taken_as_resolved": "7%"}, "dielectric constant κ": {"bar": "missed, with an error in a change of 37% (45% among films), against a bar of 15% and 90% for predicting no change", "least_change_taken_as_resolved": "57%"}, "Tauc gap": {"bar": "missed, with an error in a change of 23%, against a bar of 9% and 39% for predicting no change", "least_change_taken_as_resolved": "26%"}, "mean bond length": {"bar": "missed, with an error in a change of 2.7% among films, against a bar of 2% and 22% for predicting no change", "least_change_taken_as_resolved": "4%"}, "mean coordination number": {"bar": "missed, with an error in a change of 13% (15% among films), against a bar of 10% and 69% for predicting no change", "least_change_taken_as_resolved": "17%"}}}, "atoms_in_the_cell": {"Nb": 4, "O": 68, "Ti": 29}, "density_g_per_cm3": 4.12, "youngs_modulus_gpa": 125.244, "mean_coordination": 5.697, "mean_bond_length_angstrom": 1.943, "formation_energy_ev_per_atom": -3.223, "static_dielectric_constant": 36.516, "refractive_index": 2.449, "tauc_gap_ev": 4.038, "bulk_modulus_gpa": 102.041, "shear_modulus_gpa": 48.34, "electronic_dielectric_constant": 5.623, "hse06_gap_between_levels_at_gamma_ev": 4.031, "failures": [], "structure_from_the_learned_potential": {"cubic_cell_side_angstrom": 10.472, "positions_angstrom": {"Nb": [[0.821, 10.181, 5.117], [9.366, 0.221, 0.554], [9.001, 4.761, 3.459], [4.478, 1.027, 3.248]], "O": [[4.057, 6.819, 7.769], [8.726, 2.496, 7.78], [9.217, 6.831, 6.067], [5.411, 4.54, 8.543], [5.254, 0.872, 1.463], [8.515, 7.666, 0.604], [4.906, 9.339, 7.233], [10.211, 6.274, 3.477], [6.046, 3.457, 1.035], [7.192, 9.545, 4.797], [9.293, 2.096, 0.139], [0.428, 0.74, 3.609], [3.232, 3.401, 5.646], [0.872, 5.989, 7.0], [10.43, 10.165, 9.225], [6.284, 1.553, 3.651], [0.073, 9.101, 1.633], [9.216, 6.614, 8.878], [2.641, 9.965, 8.218], [1.155, 3.39, 0.883], [0.896, 0.82, 0.964], [8.062, 10.392, 9.743], [7.617, 6.253, 4.085], [9.19, 4.175, 5.165], [8.504, 8.812, 7.467], [6.407, 3.354, 6.424], [1.631, 3.686, 3.493], [4.319, 1.871, 7.248], [6.205, 8.911, 1.224], [10.014, 0.523, 6.536], [0.763, 2.992, 6.356], [7.632, 5.212, 7.185], [3.127, 5.525, 10.186], [3.753, 8.034, 5.492], [5.345, 7.853, 3.631], [2.432, 7.536, 2.067], [6.645, 6.838, 9.11], [4.629, 10.464, 4.771], [2.602, 1.281, 2.7], [3.623, 2.724, 0.011], [0.458, 4.478, 9.364], [8.355, 8.158, 2.933], [7.073, 0.476, 7.191], [9.027, 5.326, 1.383], [2.168, 0.749, 5.91], [8.146, 4.37, 9.739], [4.143, 5.642, 3.022], [8.711, 1.729, 4.718], [1.704, 1.944, 8.824], [6.408, 6.041, 1.367], [2.207, 6.203, 4.581], [9.688, 3.209, 2.479], [2.94, 3.94, 8.006], [1.952, 9.105, 3.896], [4.874, 0.217, 9.652], [1.407, 8.467, 6.347], [3.855, 9.67, 2.4], [8.37, 0.357, 2.103], [6.975, 4.14, 3.624], [9.973, 8.738, 4.795], [1.868, 7.595, 8.868], [6.692, 7.367, 6.079], [4.321, 7.768, 10.333], [4.986, 5.199, 5.592], [0.632, 6.717, 0.384], [2.52, 9.478, 0.352], [6.333, 2.159, 9.015], [4.334, 3.148, 3.227]], "Ti": [[0.999, 2.362, 2.445], [7.736, 0.605, 3.819], [3.397, 7.419, 3.666], [9.801, 3.79, 0.407], [9.942, 7.381, 1.749], [7.305, 3.586, 8.248], [1.869, 9.921, 2.169], [5.392, 8.872, 5.492], [5.567, 4.372, 2.481], [4.769, 6.207, 9.193], [0.571, 6.974, 5.537], [4.659, 3.806, 6.914], [7.793, 6.125, 10.467], [5.436, 0.594, 7.904], [5.282, 2.1, 0.077], [6.763, 5.15, 5.497], [8.707, 0.008, 7.929], [4.627, 9.533, 0.633], [6.674, 7.631, 2.36], [2.318, 3.727, 9.693], [0.5, 6.241, 8.789], [2.474, 7.282, 0.24], [3.08, 4.478, 4.17], [7.892, 7.065, 7.597], [2.275, 2.261, 6.985], [2.999, 8.392, 7.379], [1.627, 0.213, 9.532], [9.55, 2.454, 6.172], [8.289, 7.957, 4.835]]}}, "structure_relaxed_by_dft": {"cubic_cell_side_angstrom": 10.47, "positions_angstrom": {"Nb": [[0.83, 10.169, 5.144], [9.378, 0.203, 0.542], [8.975, 4.739, 3.454], [4.491, 1.033, 3.246]], "O": [[4.032, 6.816, 7.777], [8.732, 2.547, 7.768], [9.208, 6.791, 6.061], [5.408, 4.559, 8.551], [5.244, 0.867, 1.451], [8.501, 7.657, 0.639], [4.927, 9.343, 7.216], [10.194, 6.273, 3.499], [6.032, 3.461, 1.036], [7.193, 9.54, 4.81], [9.285, 2.081, 0.121], [0.456, 0.702, 3.599], [3.213, 3.431, 5.671], [0.893, 5.974, 7.0], [10.451, 10.166, 9.191], [6.318, 1.535, 3.592], [0.084, 9.088, 1.626], [9.208, 6.631, 8.882], [2.649, 9.955, 8.22], [1.147, 3.383, 0.89], [0.886, 0.81, 0.951], [8.078, 10.347, 9.722], [7.61, 6.261, 4.066], [9.156, 4.187, 5.178], [8.521, 8.799, 7.393], [6.392, 3.364, 6.436], [1.628, 3.655, 3.504], [4.317, 1.888, 7.264], [6.213, 8.908, 1.234], [10.01, 0.522, 6.526], [0.759, 2.982, 6.35], [7.607, 5.238, 7.199], [3.107, 5.533, 10.182], [3.751, 8.042, 5.483], [5.347, 7.849, 3.614], [2.432, 7.565, 2.059], [6.641, 6.862, 9.115], [4.65, 10.468, 4.761], [2.618, 1.278, 2.646], [3.614, 2.726, 0.013], [0.442, 4.482, 9.377], [8.371, 8.188, 2.945], [7.099, 0.496, 7.199], [9.03, 5.33, 1.395], [2.184, 0.747, 5.912], [8.129, 4.382, 9.76], [4.121, 5.633, 3.005], [8.724, 1.723, 4.698], [1.702, 1.954, 8.821], [6.384, 6.042, 1.357], [2.211, 6.203, 4.566], [9.678, 3.198, 2.473], [2.936, 3.947, 8.015], [1.959, 9.092, 3.898], [4.878, 0.211, 9.637], [1.39, 8.453, 6.353], [3.872, 9.654, 2.412], [8.397, 0.346, 2.088], [6.974, 4.136, 3.612], [9.978, 8.73, 4.811], [1.844, 7.601, 8.866], [6.684, 7.355, 6.076], [4.315, 7.761, 10.343], [4.988, 5.216, 5.577], [0.618, 6.723, 0.387], [2.529, 9.479, 0.354], [6.337, 2.169, 9.019], [4.337, 3.146, 3.277]], "Ti": [[1.009, 2.328, 2.442], [7.762, 0.582, 3.805], [3.399, 7.429, 3.658], [9.787, 3.773, 0.424], [9.945, 7.365, 1.772], [7.292, 3.594, 8.255], [1.866, 9.899, 2.18], [5.405, 8.858, 5.487], [5.551, 4.369, 2.492], [4.757, 6.217, 9.211], [0.553, 6.942, 5.531], [4.646, 3.837, 6.911], [7.773, 6.118, 0.012], [5.448, 0.605, 7.898], [5.273, 2.106, 0.075], [6.771, 5.182, 5.502], [8.731, 10.455, 7.913], [4.63, 9.536, 0.639], [6.703, 7.629, 2.36], [2.303, 3.736, 9.704], [0.492, 6.237, 8.785], [2.45, 7.301, 0.23], [3.066, 4.478, 4.171], [7.876, 7.074, 7.622], [2.282, 2.264, 6.993], [2.996, 8.387, 7.367], [1.642, 0.221, 9.536], [9.541, 2.474, 6.159], [8.303, 7.96, 4.849]]}}, "run_times": ["melt and quench on the learned potential PET-MAD-S 1.6 (with VASP's single points, to correct its pressure), 4 runs (101 atoms): 4,571 to 5,472 s each on 4 vCPUs (AMD EPYC, Intel Xeon).", "r²SCAN+rVV10 relaxation in VASP, 6 runs (101 atoms): 389 to 7,276 s each on 16 vCPUs (AMD EPYC, Intel Xeon).", "r²SCAN response to a field in VASP, 4 runs (101 atoms): 1,120 to 1,563 s each on 16 vCPUs (AMD EPYC, Intel Xeon).", "r²SCAN+rVV10 force constants in VASP, 4 runs (101 atoms): 713 to 2,351 s each on 16 vCPUs (AMD EPYC).", "r²SCAN+rVV10 elastic constants in VASP, 6 runs (101 atoms): 888 to 2,995 s each on 16 vCPUs (AMD EPYC, Intel Xeon).", "HSE06 levels in VASP, 4 runs (101 atoms): 236 to 355 s each on 16 vCPUs (AMD EPYC, Intel Xeon).", "r²SCAN optical spectrum in VASP, 4 runs (101 atoms): 404 to 1,074 s each on 16 vCPUs (AMD EPYC).", "melt and quench on the learned potential PET-MAD-S 1.6, 2 runs (101 atoms): 8,008 to 8,688 s each on 4 vCPUs (AMD EPYC)."]}